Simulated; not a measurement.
{"formula": "Sc6Ru5Rh", "space_group": "Immm", "property": "relaxed structure and formation energy", "method": {"name": "r²SCAN", "program": "dft", "known_error": "On alloys and other crystals with few anions or none in our tests, it missed measured formation enthalpies by 0.05 eV per atom and volumes by 1.5% on average. Its competing phases and elements may have used any of our builds. Put on one zero, their energies agreed within 0.13 meV per atom in nine of ten, but about one magnetic run in fifty ended in another state."}, "notes": ["A learned potential took the relaxation's first steps, and DFT finished it. No distortion of lower symmetry was looked for, except any that an order of spins or orbitals brings, so the crystal may be unstable against one.", "The hull is built from a list of measured and predicted phases of these elements, in the same method. Most of those were relaxed by a learned potential and then loosely by DFT, which in a few left the potential's cell as it was.", "In our tests the cohesive energies of 22 transition metals missed by 0.4 eV per atom on average, and a compound carries its elements' errors in proportion.", "The states at the Fermi level are averaged over about 0.1 eV.", "A label such as Sc1 counts that element's sites, in the structure's order.", "The formation energy is relative to hcp Sc (ferromagnetic in r²SCAN, unlike the real metal; the moments lower that metal by about 40 meV per Sc atom), hcp Ru and fcc Rh.", "Our list of phases has no other structure of this formula, so none was compared."], "values": {"formation_energy_eV_per_atom": -0.662, "energy_above_hull_meV_per_atom": 0, "cohesive_energy_eV_per_atom": 5.75, "band_gap_eV": 0.0, "states_at_fermi_level_per_eV_per_atom": 0.58, "unenhanced_sommerfeld_coefficient_mJ_per_K2_per_mol_of_atoms": 1.36, "density_g_per_cm3": 7.45, "volume_Å3_per_atom": 16.3, "magnetic_order": "none", "dimensions_of_bonding": 3, "is_polar": false, "nearest_neighbours_Å": {"Sc–Ru": 2.75, "Sc–Rh": 2.78}, "neighbours": {"Sc1": "6 Ru (4 at 2.75 and 2 at 2.77 Å), 2 Rh at 2.78 Å and 6 Sc (1 at 3.15, 4 at 3.21 and 1 at 3.24 Å)", "Sc2": "7 Ru (4 at 2.76 and 3 at 2.77 Å), 1 Rh at 2.79 Å and 6 Sc (3 at 3.17, 2 at 3.21 and 1 at 3.22 Å)", "Ru1": "8 Sc (4 at 2.75 and 4 at 2.77 Å), 2 Rh at 3.19 Å and 4 Ru at 3.20 Å", "Ru2": "8 Sc (2 at 2.75 and 6 at 2.76 Å) and 6 Ru (2 at 3.19 and 4 at 3.20 Å)", "Ru3": "8 Sc (2 at 2.76 and 6 at 2.77 Å), 2 Rh at 3.18 Å and 4 Ru (2 at 3.19 and 2 at 3.20 Å)", "Rh": "8 Sc (4 at 2.78 and 4 at 2.79 Å) and 6 Ru (4 at 3.18 and 2 at 3.19 Å)"}, "lowest_mixture_of_other_formulas": [{"formula": "Sc4Ru3Rh", "space_group": "I4/mmm", "share_of_atoms": 0.667, "formation_energy_eV_per_atom": -0.711, "structure_is_from": "Alexandria"}, {"formula": "ScRu", "space_group": "Pm-3m", "share_of_atoms": 0.333, "formation_energy_eV_per_atom": -0.559, "structure_is_from": "the Materials Project"}], "energy_above_that_mixture_meV_per_atom": -2}, "structure": {"cell": {"a": 4.519, "b": 6.388, "c": 13.554}, "sites": [["Sc", "4g", 0, 0.2465, 0], ["Sc", "8l", 0, 0.2517, 0.3321], ["Ru", "2b", 0, 0.5, 0.5], ["Ru", "4i", 0, 0, 0.1667], ["Ru", "4j", 0.5, 0, 0.3344], ["Rh", "2c", 0.5, 0.5, 0]], "relaxed_in": "r²SCAN", "before_relaxation": {"source": "a calculated one from the Alexandria database", "space_group": "Immm", "cell": {"a": 4.551, "b": 6.443, "c": 13.579}, "sites": [["Sc", "4g", 0, 0.2467, 0], ["Sc", "8l", 0, 0.2516, 0.332], ["Ru", "2b", 0, 0.5, 0.5], ["Ru", "4i", 0, 0, 0.1664], ["Ru", "4j", 0.5, 0, 0.3343], ["Rh", "2c", 0.5, 0.5, 0]]}}, "notes_on_the_results": {"notes": ["The relaxed crystal is itself among the listed phases, one from Alexandria.", "No lower state came from starting with parallel or opposed spins."]}, "run_times": {"relaxation_and_ground_state": ["The learned potential PET-MAD, first guess at the structure, which DFT may not use (12 atoms): 12 s on 4 vCPUs (Intel Xeon).", "r²SCAN single point, 9 runs (12 atoms): from 9 s (160 k-points, light settings) to 32 s (160 k-points, spin-polarised, light settings) on 4 vCPUs (AMD EPYC), summing to 3.0 min.", "r²SCAN single point, 2 runs: 13 s (12 atoms, 480 k-points) and 17 s (24 atoms, 80 k-points, spin-polarised, light settings) on 16 vCPUs (AMD EPYC).", "r²SCAN relaxation (12 atoms, 192 k-points, 4 steps): 11 s on 16 vCPUs (AMD EPYC).", "r²SCAN single point with band energies (12 atoms, 240 k-points, bands at 220 k-points): 12 s on 16 vCPUs (AMD EPYC).", "Together these used 27 vCPU-minutes."]}}